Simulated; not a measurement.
{"formula": "Tl2UPuS4", "space_group": "P2/m", "property": "orbital make-up of the electronic states", "method": {"name": "r²SCAN+rVV10, with Löwdin's projections of the states", "program": "our DFT code", "known_error": "In our tests on 61 crystals, our DFT code and VASP agreed within 0.05 eV on a centre and 1 point on a share nine times in ten, but another choice of orbitals often changes a share by 10 to 60% of itself, and typically moves a centre by 0.1 eV, or by 0.3 for an early metal's d and 0.7 for a metal's p."}, "notes": ["Our DFT code projects the states on free atoms' orbitals, made orthogonal by Löwdin's method, and our own script averages over energy, so counts and shares are approximate.", "A shell's centre is the mean energy of the middle 80% of its filled states, over all its element's atoms, and its marks are the means around their 10% and 90% points. Its count includes its share of the bonds, so a formally empty shell has one too.", "In reality the 5f states of U and Pu are much changed by spin–orbit coupling and by correlation, which are left out, so their figures are only a rough guide.", "Densities of states are of both spins, and are converged to about 5%, except beside narrow peaks and in dips. Those at the Fermi level are averaged over about 0.1 eV, so beside a steep edge they take in its tail.", "The rest of the states lies in shells that aren't named, such as most elements' outer s, or in no orbital, as between the atoms. Most metals' empty p shells aren't projected on, so their neighbours' counts and shares take in part of that weight.", "The d shells of U and Pu are wide enough to take in part of the neighbours' states, so their weight in the filled states and at the Fermi level can be too high.", "These states are calculated without spin–orbit coupling, which would split Tl 6p.", "The remaining notes are on the crystal's structure and ground state.", "A partly filled 5f shell has several states in r²SCAN, and a calculation can end in one that is up to 0.1 eV per atom above the lowest, with another gap and another ranking of the magnetic orders.", "The ground state's moments on uranium and plutonium are the spins alone, without the orbital moments that spin–orbit coupling brings. The real moments on uranium and plutonium, and their order, may be quite different, or they may vanish.", "r²SCAN+rVV10 can give a metal moments that are too large, or that the real one lacks, and can choose the wrong order."], "caution": "The crystal's structure or ground state is in some doubt; see the notes after the results.", "values": {"filled_shells": {"Tl 6s": {"electrons_per_atom": 1.9, "centre_eV": -5.76, "lower_mark_eV": -7.4, "upper_mark_eV": -2.7}, "Tl 6p": {"electrons_per_atom": 0.9, "centre_eV": null, "lower_mark_eV": null, "upper_mark_eV": -2.8}, "U 6d": {"electrons_per_atom": 2.1, "centre_eV": null, "lower_mark_eV": null, "upper_mark_eV": -2.4}, "U 5f": {"electrons_per_atom": 3.1, "centre_eV": -0.82, "lower_mark_eV": -3.2, "upper_mark_eV": -0.4}, "Pu 6d": {"electrons_per_atom": 2.0, "centre_eV": null, "lower_mark_eV": null, "upper_mark_eV": -2.5}, "Pu 5f": {"electrons_per_atom": 5.4, "centre_eV": -1.14, "lower_mark_eV": -2.5, "upper_mark_eV": -0.6}, "S 3p": {"electrons_per_atom": 4.5, "centre_eV": -3.86, "lower_mark_eV": -5.4, "upper_mark_eV": -2.8}}, "states_at_the_fermi_level_per_eV_per_atom": null, "mean_states_per_eV_per_atom_in_ranges_from_the_fermi_level": {"−1.5 to 0 eV": 0.62, "−0.3 to 0 eV": 0.13, "0 to 0.3 eV": 0.55, "0 to 1.5 eV": 0.88}, "shares_at_the_fermi_level_percent": {"Pu 5f": 63, "U 5f": 19, "U 6d": 6, "S 3p": 4, "Tl 6p": 3, "Pu 6d": 3, "the rest": 2}, "states_at_the_fermi_level_per_eV_per_atom_of_its_element": null}, "structure": {"cell": {"a": 7.098, "b": 4.078, "c": 7.816, "beta": 107.74}, "sites": [["Tl", "1a", 0, 0, 0], ["Tl", "1e", 0.5, 0.5, 0], ["U", "1f", 0, 0.5, 0.5], ["Pu", "1g", 0.5, 0, 0.5], ["S", "2m", 0.2317, 0, 0.7031], ["S", "2n", 0.2635, 0.5, 0.2973]], "relaxed_in": "r²SCAN+rVV10", "starting_structure": "a calculated one from the Alexandria database"}, "ground_state": {"method": "r²SCAN+rVV10", "program": "our DFT code", "energy_above_hull_meV_per_atom": 32, "magnetic_order": "antiferromagnetic", "kind_of_order_is_decided_in_this_method": false}, "notes_on_the_results": {"notes": ["Part of Tl 6p lies far down, among the s bands, which pull its lower mark down to −13.4 eV, and can pull its centre too, which comes out at −5.60 eV, so neither is given as a value.", "Part of U 6d lies far down, among the s bands, which pull its lower mark down to −13.7 eV, and can pull its centre too, which comes out at −5.46 eV, so neither is given as a value.", "Part of Pu 6d lies far down, among the s bands, which pull its lower mark down to −13.7 eV, and can pull its centre too, which comes out at −5.85 eV, so neither is given as a value.", "Energies are from the Fermi level, and states are counted down to −12 eV, or −17 for Tl 6s, Tl 6p, U 6d, Pu 6d and S 3p. A shell may have gaps between its marks, so its centre is a mean and needn't be a level. Weight in a distant band can pull a mark far out, and the centre too.", "No value is given for the states at the Fermi level, since the states vary too steeply with energy there for an average to describe them.", "Within 1.5 eV of the Fermi level the density of states, per eV and atom and averaged over about 0.1 eV, is highest (1.69) at +1.10 eV. Within 1.5 eV of the Fermi level it is lowest (0.11) at −0.20 eV.", "The remaining notes are on the crystal's structure and ground state.", "The magnetic order is undecided, since the lowest states are too close to rank with confidence.", "r²SCAN puts the filled 5f levels of uranium and plutonium too high and the empty ones too low, which can close a gap."]}, "run_times": {"this_property": ["Our DFT code, r²SCAN+rVV10 single point with density of states (16 atoms, 135 k-points, 800-point k-mesh for the density of states, spin-polarised): 7.5 min on 16 vCPUs (Intel Xeon)."]}}